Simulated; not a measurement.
{"material": "amorphous Zn₇₈In₁₄Sn₈ oxide", "nominal_atomic_percent": {"In": 6.51, "O": 53.49, "Sn": 3.72, "Zn": 36.28}, "how_its_cells_were_made": "The learned potential PET-MAD-S 1.6 cooled 6 melts of about 100 atoms (starting temperature 2400 to 2600 K) at 52 to 170 K/ps, with its pressure corrected to DFT's, to 45% of their starting temperature, and then to 300 K in a few ps. VASP, in r²SCAN+rVV10 without spin, then relaxed each glass's atoms and volume at 0 K. Springs kept the hot anions from pairing. So fast a quench leaves more disorder than a real glass has, and the composition may really crystallise or unmix.", "cell": "Number 5 of 6. One cell's values scatter about the glass's.", "atoms_in_the_cell": {"In": 6, "O": 53, "Sn": 4, "Zn": 36}, "structure": {"method": "A learned potential's quench, last relaxed in r²SCAN+rVV10 by our DFT code.", "cubic_cell_side_angstrom": 10.588, "positions_angstrom": {"In": [[4.15, 5.91, 0.28], [3.76, 1.19, 4.61], [8.85, 1.29, 4.45], [5.02, 6.5, 5.59], [4.06, 4.18, 3.03], [5.79, 0.88, 9.63]], "O": [[9.65, 5.41, 5.12], [6.57, 10.06, 5.6], [5.54, 4.85, 9.61], [7.99, 8.15, 4.66], [0.1, 0.9, 3.18], [3.18, 2.9, 8.9], [4.14, 5.16, 7.01], [2.74, 7.02, 1.75], [8.24, 3.68, 0.27], [3.09, 4.11, 1.18], [6.26, 2.37, 8.31], [2.0, 9.67, 2.81], [2.18, 0.03, 5.46], [8.46, 2.98, 3.15], [6.66, 7.16, 7.0], [5.53, 5.24, 1.82], [1.32, 9.1, 10.48], [9.45, 9.33, 8.45], [1.26, 4.89, 6.92], [7.54, 2.29, 5.81], [8.7, 6.22, 2.56], [4.74, 10.42, 3.32], [1.31, 0.59, 8.21], [9.62, 10.25, 5.66], [4.86, 7.53, 9.44], [1.57, 7.9, 7.48], [2.47, 5.98, 9.62], [5.3, 2.6, 3.61], [4.17, 10.47, 8.78], [9.75, 0.83, 0.51], [7.5, 0.33, 3.01], [4.43, 9.37, 0.83], [4.13, 8.07, 6.68], [8.74, 4.65, 7.79], [9.3, 7.35, 6.93], [6.57, 5.39, 4.66], [9.87, 8.85, 1.93], [1.99, 1.05, 0.5], [10.22, 6.39, 10.25], [0.52, 3.61, 9.99], [4.95, 7.84, 3.84], [0.74, 4.53, 2.86], [7.63, 7.33, 10.01], [0.78, 7.67, 4.45], [7.15, 10.35, 0.1], [5.29, 2.13, 0.67], [6.87, 8.29, 2.04], [9.37, 1.64, 8.37], [3.33, 5.63, 4.36], [4.37, 1.76, 6.46], [10.46, 2.41, 5.52], [2.69, 2.97, 4.32], [6.91, 10.07, 8.02]], "Sn": [[8.16, 9.03, 6.6], [0.65, 10.37, 1.48], [3.68, 8.71, 2.51], [6.48, 9.25, 3.82]], "Zn": [[9.42, 4.65, 3.38], [3.06, 1.25, 7.76], [10.12, 4.06, 6.45], [0.88, 2.64, 3.85], [6.84, 3.48, 4.46], [0.45, 6.73, 6.24], [9.41, 4.6, 9.64], [8.05, 5.99, 6.09], [8.55, 0.15, 9.34], [6.18, 1.09, 6.65], [5.86, 1.25, 2.29], [6.39, 3.91, 0.48], [1.14, 4.2, 1.07], [6.76, 6.35, 2.86], [6.42, 6.35, 8.77], [8.02, 2.87, 7.73], [1.36, 7.17, 0.12], [8.91, 2.33, 1.38], [5.31, 8.91, 7.96], [10.54, 0.99, 6.88], [0.77, 9.3, 8.54], [8.85, 7.07, 0.9], [0.42, 1.69, 9.63], [4.84, 3.71, 8.12], [3.34, 2.45, 0.21], [1.72, 6.27, 3.41], [8.28, 9.83, 1.55], [1.85, 4.35, 8.7], [2.75, 4.35, 5.8], [9.25, 7.39, 8.85], [3.26, 6.84, 8.05], [9.57, 7.61, 3.67], [6.14, 8.51, 0.16], [2.58, 9.05, 6.32], [0.72, 9.8, 4.43], [3.03, 10.05, 10.26]]}}, "density": {"method": "The volume that VASP's r²SCAN+rVV10 gave after the learned potential's quench.", "known_error": "It was 4% from the measured density (root mean square) in 45 oxide glasses and dense films.", "g_per_cm3": 6.11}, "thermal_conductivity": {"method": "Calculated by the harmonic theory of Allen and Feldman, in r²SCAN+rVV10 without spin, by our plane-wave PAW DFT code. That relaxed the cell's atoms again at its volume, to 0.003 eV/Å, and found its force constants by perturbation theory, at 500 eV and Γ. They were interpolated to 4×4×4 wavevectors, with the long-ranged forces of the Born charges. A mode's diffusivity sums its couplings to the others by the heat flux, and we gave that sum's delta function a Gaussian's standard deviation of 0.94 meV, which is four spacings of the lower half of the modes. The modes have Bose–Einstein statistics, and the structure is frozen at every temperature. Anharmonicity, the long free paths of sound waves, any electrons' heat and a film's interfaces are left out.", "known_error": "It usually reads low, and it failed its check on films. For about 55 bulk oxide glasses at room temperature, it gave a median 0.8 of the measured value, and 0.65 to 1.1 for eight in ten. About a quarter of those were measured as diffusivities, which we multiplied by our own heat capacities. For 19 oxide and nitride films the median was 0.8 too, but that range was 0.5 to 1.6, and it predicted the changes between one laboratory's films no better than assuming none. In–Zn and In–Ga–Zn oxides read 0.45 to 0.75, and no oxide of Hf or Zr could be checked. Other temperatures are nearly unchecked, and the cold values can be much lower still, as Si₃N₄'s was at 100 K.", "at_300_k_w_per_m_k": 0.848, "along_x_y_and_z_at_300_k_w_per_m_k": [0.852, 0.795, 0.896], "by_temperature_w_per_m_k": {"100 K": 0.51, "150 K": 0.651, "200 K": 0.744, "250 K": 0.806, "300 K": 0.848, "400 K": 0.897, "500 K": 0.923, "600 K": 0.938}}, "dielectric_response": {"method": "Perturbation theory in r²SCAN+rVV10 by our DFT code, on a shifted 2×2×2 mesh, with the ions' part from the harmonic modes at Γ. One soft mode can dominate that part in a cell.", "known_error": "These weren't themselves checked against measurements. In 356 oxide cells both constants were a median 2% above those of a method in VASP, whose static constant erred by about 25% against measured oxides. That one was 1.6 to 1.8 times too high for five of nine films with much La or Zr, and only 0.4 to 0.6 of the four highest measured constants, those of Nb₂O₅, SrTa₂O₆, LaLuO₃ and a bismuth borate.", "electronic_dielectric_constant": 4.51, "static_dielectric_constant": 15.2, "mean_born_charges_e": {"In": 3.21, "O": -2.11, "Sn": 4.01, "Zn": 2.13}}, "notes_on_the_results": {"remarks": ["2 of the 6 melts showed Bragg peaks at first, and ended amorphous only when cooled again, faster."]}, "run_times": ["r²SCAN+rVV10 relaxation, perturbation theory with a field and Allen–Feldman sums in our DFT code (99 atoms): 587 s on 16 vCPUs (AMD EPYC)."]}